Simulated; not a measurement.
{"formula": "BAs", "space_group": "F-43m", "property": "a dopant's or impurity's charge states, levels and formation energy", "of": {"defect": "interstitial Pd"}, "series": ["Guests between the atoms in BAs (F-43m)", "Pd between the atoms in different crystals"], "results": {"r²SCAN": {"method": {"name": "r²SCAN supercell at one k-point, searched from several starting structures in PBEsol, corrected for its size, and set against HSE06's band edges, with the energies of the states that are stable or nearly so from a larger supercell of 128 atoms at four k-points", "program": "VASP 6.6.1 for the supercells and the alignment of the band edges, and our DFT code for the host's permittivities, gap in HSE06 and competing phases, with our own scripts for the search, the relaxations and the size correction", "known_error": "As it's run here, against 10 measured levels of interstitials (all in Si or Ge), this method was 0.08 eV off on average, or 7% of the gap (18% at worst), where guessing mid-gap is 27% off. Any that it didn't find in the gap (2) count as at its edge. That passed our mark. As it's run here, against 33 measured levels of 4d and 5d metals on a site (21 in Si or Ge), this method was 0.18 eV off on average, or 14% of the gap (35% at worst), and mostly too high, where guessing mid-gap is 26% off. Any that it didn't find in the gap (5) count as at its edge. That passed our mark. The tests of the method as it's run here weren't blind: the calculation, and our rules for which values count, were refined after results on those cases had been seen, though nothing was fitted to them. Formation energies were checked only for 8 interstitial 3d metals in Si, and were 0.43 eV (16%) from measured ones on average, and mostly too low.", "formation_energies": "They are VASP's, all lowered by 0.10 eV, which is our DFT code's difference from it on single points at a charge of 0, each with its own elements. That is because VASP's PAW files here are lighter."}, "values": {"host_band_gap_in_HSE06_eV": 1.83, "stable_charges": [0], "further_charges_may_be_stable": true, "transition_levels": [], "formation_energy_with_fermi_level_at_valence_band_top_eV": {"+1": 5.65, "0": 5.54}, "formation_energy_with_fermi_level_in_mid_gap_eV": 5.54, "growth_for_these_energies": {"favours_the_defect": "most", "chemical_potentials_from_elements_at_0_K_eV": {"Pd": -1.03}, "in_equilibrium_with": ["the phases into which the crystal would decompose, in its place", "elemental As", "solid PdAs₂ from the Materials Project"]}}, "bader_charges": {"method": "Bader's partition of r²SCAN's density in our DFT code, on VASP's structures and spins, in units of e. They are usually much smaller than formal charges.", "by_the_cell's_charge": {"0": {"guest": -0.18, "nearest_neighbours": [{"element": "B", "count": 4, "mean_charge": 0.13, "in_the_perfect_crystal": 0.21}, {"element": "As", "count": 5, "mean_charge": -0.2, "in_the_perfect_crystal": -0.21}]}}}, "second_code": {"method": "Our DFT code repeated the stable states in r²SCAN as single points on VASP's structures and spins, with its own PAW files and its own energies of the elements. It then searched each for a lower electronic state, with the spin free and the atoms held. The structures, the band edges, any change in a larger supercell and any hydrogen-like estimate are taken from the first calculation, so those aren't checked.", "formation_energy_from_the_elements_in_mid_gap": {"VASP_eV": 4.61, "dft_eV": 4.51, "difference_as_percent": -2.1}, "search_by_charge": {"0": "It found no state more than 0.05 eV lower."}}}, "HSE06": {"method": {"name": "HSE06 supercell at one k-point, with the atoms relaxed from where r²SCAN left them after a search in PBEsol, and also from where the other hybrid did, and corrected for its size, with r²SCAN's changes of energy in a larger supercell of 128 atoms at four k-points", "program": "Our DFT code, after the semilocal runs in VASP 6.6.1, with our own scripts for the search, the relaxations and the size correction", "known_error": "As it's run here, against 9 measured levels of interstitials (all in Si or Ge), this method was 0.13 eV off on average, or 12% of the gap (28% at worst), where guessing mid-gap is 26% off. Any that it didn't find in the gap (2) count as at its edge. That missed our pass mark, since it lacked over a fifth of the levels. It gave no value for 1 more. As it's run here, against 33 measured levels of 4d and 5d metals on a site (21 in Si or Ge), this method was 0.12 eV off on average, or 10% of the gap (32% at worst), and mostly too high, where guessing mid-gap is 26% off. Any that it didn't find in the gap (6) count as at its edge. That passed our mark. The tests of the method as it's run here weren't blind: the calculation, and our rules for which values count, were refined after results on those cases had been seen, though nothing was fitted to them."}, "values": {"host_band_gap_eV": 1.83, "stable_charges": [0], "further_charges_may_be_stable": true, "transition_levels": []}}, "DD-RSH-CAM": {"method": {"name": "DD-RSH-CAM supercell at one k-point, with the atoms relaxed from where r²SCAN left them after a search in PBEsol, and also from where the other hybrid did, and corrected for its size, with r²SCAN's changes of energy in a larger supercell of 128 atoms at four k-points", "program": "Our DFT code, after the semilocal runs in VASP 6.6.1, with our own scripts for the search, the relaxations and the size correction", "known_error": "As it's run here, against 9 measured levels of interstitials (all in Si or Ge), this method was 0.23 eV off on average, or 20% of the gap (54% at worst), and mostly too high, where guessing mid-gap is 26% off. Any that it didn't find in the gap (2) count as at its edge. That missed our pass mark, since it lacked over a fifth of the levels. It gave no value for 1 more. As it's run here, against 31 measured levels of 4d and 5d metals on a site (21 in Si or Ge), this method was 0.17 eV off on average, or 13% of the gap (32% at worst), and mostly too high, where guessing mid-gap is 25% off. Any that it didn't find in the gap (6) count as at its edge. That passed our mark. It gave no value for 2 more. The tests of the method as it's run here weren't blind: the calculation, and our rules for which values count, were refined after results on those cases had been seen, though nothing was fitted to them."}, "values": {"host_band_gap_eV": 1.79, "stable_charges": [0], "further_charges_may_be_stable": true, "transition_levels": []}}}, "agreement": "The functionals r²SCAN, HSE06 and DD-RSH-CAM agree that this defect stays neutral, with no donor or acceptor level. Further charges may be stable in each. These results aren't independent: the hybrids start from r²SCAN's structures and spins, or from each other's, and try no other charge, and r²SCAN takes HSE06's band edges.", "formation_energy_from_the_elements_in_mid_gap": {"about": "The guest comes from its element at 0 K, and any atom that it replaces returns to its own, so no compound limits their chemical potentials. The Fermi level is in the middle of HSE06's gap, and each method has its own lowest charge there. The elements have r²SCAN's structures and magnetic orders in each method, but for weak moments and moves worth under 0.05 eV, and any change that r²SCAN found in a larger supercell is added in each. Unless it's noted otherwise, the r²SCAN and rev-vdW-DF2 values are VASP's, shifted by our DFT code's difference from it on single points in r²SCAN. The HSE06 value comes from the same code and supercells as its levels, with no dispersion forces. The rev-vdW-DF2 value comes from single points in VASP on r²SCAN's structures and spins, at each charge within 0.5 eV of the lowest in r²SCAN. HSE06's and rev-vdW-DF2's formation energies haven't been checked against measurements. HSE06's value rests on elemental Pd, and a hybrid is poorly suited to a metal with partly filled d bands.", "r²SCAN": {"program": "VASP, shifted towards our DFT code", "charge": 0, "energy_eV": 4.51}, "HSE06": {"program": "our DFT code", "charge": 0, "energy_eV": 4.06, "by_charge_with_fermi_level_at_valence_band_top_eV": {"0": 4.06}}, "rev-vdW-DF2": {"program": "VASP, shifted towards our DFT code", "charge": 0, "energy_eV": 4.41}, "agreement": {"on_the_sign": "they agree", "spread_eV": 0.45, "spread_as_percent_of_the_mean_size": 10}}, "explaining_quantities": {"about": "These are for the first supercell, and the charges that came out stable, except those whose energy is only an estimate. Each functional relaxes from the last one's structure, and stops once it's predicted to gain under 8 meV more (16 in r²SCAN, after its first step), so distances may be a few hundredths of an Å off its own minimum, or still the last one's. One k-point can split bonds that should be equal, by as much as 6% for a soft centre in a narrow gap, and so a splitting of that size doesn't show a real distortion. A guest's move off its site may be false too. Orbitals are Kohn–Sham ones at the supercell's one k-point, which misses the band edges, and count from that functional's own valence-band top with no correction for the cell's charge, so they aren't transition levels. The nearest atoms needn't all be bonded.", "host_band_edges_on_r²SCAN's_structure_with_the_mean_potentials_aligned": {"r²SCAN": {"valence_band_top_eV": 0.0, "conduction_band_bottom_eV": 1.37}, "HSE06": {"valence_band_top_eV": -0.3, "conduction_band_bottom_eV": 1.52}}, "host_static_permittivity_in_r²SCAN_principal_values": [9.4, 9.4, 9.4], "r²SCAN": {"moments_and_shares": "within VASP's atomic spheres", "by_charge": {"0": {"no_atom_moved_in_this_functional": true, "nearest_atoms_Å": {"B": [2.14, 2.14, 2.22, 2.24], "As": [2.41, 2.48, 2.5, 2.52, 2.53, 2.61]}, "largest_move_of_a_host_atom_Å": 0.14, "the_cell's_moment_μB": 0, "highest_filled_orbital": {"eV": -0.03, "percent_on_the_guest": 23}, "lowest_empty_orbital": {"eV": 1.94, "percent_on_the_guest": 4}}}}, "HSE06": {"moments_and_shares": "Hirshfeld's and Voronoi's, in our DFT code", "by_charge": {"0": {"no_atom_moved_in_this_functional": true, "nearest_atoms_Å": {"B": [2.14, 2.14, 2.22, 2.24], "As": [2.41, 2.48, 2.5, 2.52, 2.53, 2.61]}, "largest_move_of_a_host_atom_Å": 0.14, "the_cell's_moment_μB": 0, "highest_filled_orbital": {"eV": -0.13, "percent_on_the_guest": 14}, "lowest_empty_orbital": {"eV": 2.42, "percent_on_the_guest": 1}}}}, "DD-RSH-CAM": {"moments_and_shares": "Hirshfeld's and Voronoi's, in our DFT code", "by_charge": {"0": {"no_atom_moved_in_this_functional": true, "nearest_atoms_Å": {"B": [2.14, 2.14, 2.22, 2.24], "As": [2.41, 2.48, 2.5, 2.52, 2.53, 2.61]}, "largest_move_of_a_host_atom_Å": 0.14, "the_cell's_moment_μB": 0, "highest_filled_orbital": {"eV": -0.17, "percent_on_the_guest": 10}, "lowest_empty_orbital": {"eV": 2.38, "percent_on_the_guest": 1}}}}}, "structure": {"host": {"relaxed_in": "r²SCAN", "relaxed_by": "our DFT code", "cell": {"a": 4.784}, "sites": [["B", "4a", 0, 0, 0], ["As", "4c", 0.25, 0.25, 0.25]], "starting_structure": "a measured one from the Crystallography Open Database"}, "defect_in_r²SCAN": {"supercell_vectors_Å": [[-7.177, 0.0, 7.177], [0.0, 7.177, 7.177], [-7.177, 7.177, 0.0]], "the_16_nearest_atoms_from_the_guest_by_charge_Å": {"0": [["B", -1.26, 1.31, -1.13], ["B", 1.31, -1.27, -1.12], ["B", -1.2, -1.23, 1.4], ["B", 1.25, 1.24, 1.38], ["As", 0.03, 0.01, -2.41], ["As", -2.48, 0.04, 0.12], ["As", 0.05, -2.5, 0.12], ["As", 0.0, 2.52, 0.11], ["As", 2.52, -0.01, 0.12], ["As", 0.02, 0.01, 2.61], ["B", -1.19, -1.2, -3.49], ["B", 1.24, 1.22, -3.49], ["B", -3.58, -1.19, -1.08], ["B", -1.18, -3.6, -1.08], ["B", 1.23, 3.62, -1.08], ["B", 3.63, 1.21, -1.08]]}}}, "notes": {"on all the methods": ["Charges from +4 to 0 were calculated, in a supercell of 54 atoms whose images lie 10.1 Å apart. There, at one mean-value k-point, away from Γ, VASP relaxed 82 defect structures with PBEsol, and then, with r²SCAN, the best at each charge that the defect held. A relaxation stops, often at its first step in the second functional, once it is predicted to gain under 4 meV more in the first or 8 meV in the second (16 after its first step), and that gain is counted. One that runs out of steps may have up to 50 meV left. The size correction (after Kumagai and Oba) uses a static permittivity of 9.4. Of the structures in PBEsol, 56 began from random places, at charges of +2, +1 and 0. An earlier best structure at each such charge was also relaxed further in PBEsol, towards a tolerance of 0.2 meV. Where PBEsol left other forms near the best there, the lowest few were relaxed in r²SCAN too. Last, two in PBEsol began from the best structure of a nearby charge. That stage found no clearly lower state that is counted. Since the first supercell's size can decide between close structures, one more of them, at a charge of 0, was relaxed in r²SCAN in a larger one too. No clearly lower state came of that.", "At a charge of 0, it has 4 B at 2.14 to 2.24 Å and 5 As at 2.41 to 2.53 Å.", "Only its likeliest places and some random ones were calculated, so a lower one may have been missed.", "A guest that takes a host atom's site, and leaves that atom between the others, can count as this defect too, but the search often misses such forms. The values aren't compared with those of the two as separate defects, which may cost less.", "Only the nearest neighbours are listed, so longer bonds may be left out.", "Every value leaves out spin–orbit coupling, which in r²SCAN narrows the host's gap by 0.07 eV (5%).", "The host was relaxed with its symmetry kept. On a coarser k-mesh that both codes took, VASP's gap with the supercell's PAW files differs from our DFT code's in HSE06 by +0.004 eV (+0.2%), and in DD-RSH-CAM by +0.047 eV (+2.6%). The conduction-band bottom is set by our DFT code's gap, so depths below it from VASP's cells would change by as much against VASP's own.", "DD-RSH-CAM's share of exact exchange comes from the electronic permittivity in r²SCAN, and wasn't made self-consistent. Fitted to the screening in the random-phase approximation on r²SCAN's bands, its inverse range is 1.37 Å⁻¹.", "The search can still miss a lower structure. In 91 settled defects of a random sample, twelve further random starting structures at each charge that they held lowered the least energy at some Fermi level by over 0.1 eV in 11, in r²SCAN's first supercell. The median of those falls was 0.4 eV (17% of the gap), and the largest 1.9 eV. Counting unstable charges too, 27 of 424 states fell by over 0.1 eV. This record's search had one more round than was tested there, and how often that still misses a structure wasn't measured.", "To scale any error here, 0.1 eV is 5.5% of this crystal's gap in HSE06. The tests and other runs of ours that the methods' notes cite mostly used earlier builds of the programs."], "on r²SCAN": ["Aligned by the mean electrostatic potential, HSE06's valence-band top lies 0.30 eV below r²SCAN's, and its conduction-band bottom 0.15 eV above r²SCAN's, whose gap is 1.37 eV with the supercell's settings. Unless it is said below, a deep level stays put while those edges move, so its depth changes by that edge's shift.", "With r²SCAN, VASP also relaxed the states that are stable or nearly so in a larger supercell, of 128 atoms whose images lie 13.5 Å apart, and corrected them likewise. That changed their energies by −0.05 eV at +1 and −0.10 eV at 0. In that cell they and the perfect crystal were last relaxed with four k-points in place of one, which by itself changed their energies by up to 0.01 eV, except that a state with a trapped or a widely spread carrier kept one, and takes that change from a state without it. The results include those changes, while the structures are the first cell's. Any other charge takes the change of the nearest one that was repeated. Counting from the valence-band top, the first cell alone gave no level in the gap. A still larger cell might move the formation energy by up to as much again, either way.", "The defect is neutral at every Fermi level, with no level in the gap. No positive state was found to be stable in the gap (though the crossing (+1/0) lies only 0.11 eV inside the valence band).", "These energies put the crystal 23 meV per atom above its competing phases of other formulas, which is within the functional's error, so it is taken as level with them, which narrows the chemical potentials' range or fixes them. From its element at 0 K, whatever else that would form, it costs 1.03 eV less.", "Where Pd has a partly filled d or f shell, its levels are less sure, since r²SCAN misplaces such a shell. No run was made at a negative charge, since the search stops where PBEsol shows no level of the defect's own for more electrons, so such a state isn't ruled out. At a charge of +1 the defect misses being stable only because an empty level with a wide orbital is taken to move with the valence-band top. If that level is really the defect's own, the defect may turn positive in the gap after all.", "These numbers aren't settled, and are only for information. With the Fermi level at the valence-band top, the formation energy came out at 9.04 eV at a charge of +4, 7.33 eV at +3 and 5.91 eV at +2.", "At a charge of +1, where it isn't stable, the last carriers may be the band's own, which only so small a cell holds near the defect.", "The chemical potentials rest on energies at 0 K in r²SCAN, by our DFT code, of the elements, the host and any competing phases, each relaxed within its symmetry and searched for lower magnetic states in small cells. Those phases were picked from lists of known and predicted crystals by earlier calculations and learned potentials' estimates, so one may have been missed. Unmeasured cells that seem to be only the host with a little of the guest weren't counted."], "on HSE06": ["Our DFT code then relaxed the perfect cell and seven of the defect's structures in HSE06, on the same lattice. The perfect cell's atoms hardly moved. The valence-band top is the perfect cell's highest level, moved by HSE06's step from its k-point to the true top, and the gap of 1.8 eV is HSE06's by our DFT code.", "At each structure's end our DFT code searched for a lower electronic state, with the net spin free. The atoms were held in that search, so it can miss a state that is lower only once they have moved. For the states that count it found none more than 0.03 eV lower.", "At a charge of +2 the defect was also relaxed from the structure and spin that it has in DD-RSH-CAM, which gave no clearly lower state that it holds tightly.", "With r²SCAN, VASP also relaxed the states that are stable or nearly so in a larger supercell, of 128 atoms whose images lie 13.5 Å apart, and corrected them likewise. That changed their energies by −0.05 eV at +1 and −0.10 eV at 0. In that cell they and the perfect crystal were last relaxed with four k-points in place of one, which by itself changed their energies by up to 0.01 eV, except that a state with a trapped or a widely spread carrier kept one, and takes that change from a state without it. HSE06 wasn't run in that cell, and its energies at those charges are given the same changes. Any other charge takes the change of the nearest one that was repeated.", "The defect is neutral at every Fermi level, with no level found in the gap. No positive state was found to be stable in the gap (though the crossing (+1/0) lies only 0.02 eV inside the valence band). No negative state was found to be stable in the gap.", "Counting from the valence-band top, the study from r²SCAN's energies, in the same gap, has no level in the gap.", "At a charge of +2 it can rearrange, but the best such structure that was found misses being stable by 0.11 eV where it comes nearest: it has 3 B at 1.98 to 2.22 Å and 2 As at 2.29 to 2.32 Å.", "The defect's own relaxation in HSE06 gained 0.01 eV at +4, 0.01 eV at +3, 0.11 eV at +2, 0.01 eV at +1 and 0.00 eV at 0.", "Where Pd has a partly filled d or f shell, its levels are less sure, since its starting structures and spins come from semilocal functionals, and a hybrid too can misplace such a shell. No run was made at a negative charge, since the search stops where PBEsol shows no level of the defect's own for more electrons, so such a state isn't ruled out."], "on DD-RSH-CAM": ["Our DFT code then relaxed the perfect cell and seven of the defect's structures in DD-RSH-CAM, on the same lattice. The perfect cell's atoms hardly moved. The valence-band top is the perfect cell's highest level, moved by DD-RSH-CAM's step from its k-point to the true top, and the gap of 1.8 eV is DD-RSH-CAM's by our DFT code. DD-RSH-CAM's share of exact exchange falls from 100% at short range to 11% at long range, which is the inverse of the crystal's electronic permittivity, and is half way between at 0.3 Å.", "At each structure's end our DFT code searched for a lower electronic state, with the net spin free. The atoms were held in that search, so it can miss a state that is lower only once they have moved. For the states that count it found none more than 0.03 eV lower.", "At a charge of +2 the defect was also relaxed from the structure and spin that it has in HSE06, which gave no clearly lower state that it holds tightly.", "With r²SCAN, VASP also relaxed the states that are stable or nearly so in a larger supercell, of 128 atoms whose images lie 13.5 Å apart, and corrected them likewise. That changed their energies by −0.05 eV at +1 and −0.10 eV at 0. In that cell they and the perfect crystal were last relaxed with four k-points in place of one, which by itself changed their energies by up to 0.01 eV, except that a state with a trapped or a widely spread carrier kept one, and takes that change from a state without it. DD-RSH-CAM wasn't run in that cell, and its energies at those charges are given the same changes. Any other charge takes the change of the nearest one that was repeated.", "The defect is neutral at every Fermi level, with no level found in the gap. No positive state was found to be stable in the gap (though +1 misses by under 0.01 eV). No negative state was found to be stable in the gap.", "Counting from the valence-band top, the study from r²SCAN's energies, in HSE06's gap of 1.8 eV, has no level in the gap.", "At a charge of +2 it can rearrange, but the best such structure that was found misses being stable by 0.09 eV where it comes nearest: it has 3 B at 2.07 to 2.13 Å and 3 As at 2.35 Å.", "The defect's own relaxation in DD-RSH-CAM gained 0.01 eV at +4, 0.01 eV at +3, 0.01 eV at +2, 0.01 eV at +1 and 0.00 eV at 0.", "Where Pd has a partly filled d or f shell, its levels are less sure, since its starting structures and spins come from semilocal functionals, and a hybrid too can misplace such a shell. No run was made at a negative charge, since the search stops where PBEsol shows no level of the defect's own for more electrons, so such a state isn't ruled out."]}, "run_times": ["HSE06 single point, with a search for lower states, in our DFT code (54 atoms): 106 s on 8 vCPUs (AMD EPYC).", "HSE06 relaxation, with a search for lower states, in our DFT code, 8 runs (54 to 55 atoms): 50 to 362 s each on 8 vCPUs (AMD EPYC).", "HSE06 band edges of the host in our DFT code (2 atoms): 7 s on 16 vCPUs (AMD EPYC).", "DD-RSH-CAM single point, with a search for lower states, in our DFT code (54 atoms): 122 s on 8 vCPUs (AMD EPYC).", "DD-RSH-CAM relaxation, with a search for lower states, in our DFT code, 8 runs (54 to 55 atoms): 62 to 626 s each on 8 vCPUs (AMD EPYC, Intel Xeon).", "DD-RSH-CAM band edges of the host in our DFT code (2 atoms): 8 s on 16 vCPUs (AMD EPYC).", "HSE06 single point of a reference in our DFT code (1 atoms): 12 s on 8 vCPUs (AMD EPYC).", "r²SCAN single point, with a search for lower states, in our DFT code, 2 runs (54 to 55 atoms): 49 to 76 s each on 8 vCPUs (Intel Xeon).", "r²SCAN single point of a reference in our DFT code (1 atoms): 3 s on 8 vCPUs (AMD EPYC)."]}